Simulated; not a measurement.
{"formula": "CsNpTe2", "space_group": "P6_3/mmc", "property": "electric field gradients and quadrupole couplings", "method": {"name": "r²SCAN+rVV10", "program": "dft", "known_error": "In our tests on 74 crystals, none a known magnet or with a U, 83 quadrupole couplings lay typically 10% from the measured ones, but small ones can be far off, and in four salts with nearly degenerate d orbitals Fe's Mössbauer splittings were mostly 1.6 to 3 times too large."}, "notes": ["The gradients are for atoms at rest. Vzz is the tensor's principal value of largest size. A coupling is the size of eQVzz/h, for the isotope's tabulated quadrupole moment Q (Stone, IAEA, INDC(NDS)-0833, 2021).", "Spin–orbit coupling is left out, which can move the gradients at and beside Np and Te. In our tests it moved some heavy elements' by next to nothing, and Bi's in Bi₂Se₃ by over half.", "The gradients are those of the magnetic state, whose order, uneven filling of the orbitals or slight distortion can give a site a gradient or an asymmetry that the structure's symmetry forbids. Where it makes a site's atoms differ, the largest is given. An NQR line leaves out the hyperfine field of that order, which would split it.", "The remaining notes are on the crystal's structure and ground state.", "A partly filled 5f shell has several states in r²SCAN, and a calculation can end in one that is up to 0.1 eV per atom above the lowest, with another gap and another ranking of the magnetic orders.", "The ground state's moments on neptunium are the spins alone, without the orbital moments that spin–orbit coupling brings. The real moments on neptunium, and their order, may be quite different, or they may vanish.", "With moments on an open 5f shell, the gap in r²SCAN+rVV10 was typically one to two thirds of HSE06's in our tests, both without spin–orbit coupling, which may narrow them.", "With spin–orbit coupling a gap in r²SCAN+rVV10 is usually too narrow, so it needn't be nearer the real one than the gap without.", "r²SCAN+rVV10 can choose the wrong magnetic order, or give one to a crystal that really has none."], "caution": "The crystal's structure or ground state is in some doubt; see the notes after the results.", "structure": {"cell": {"a": 4.619, "c": 17.724}, "sites": [["Cs", "2c", "1/3", "2/3", 0.25], ["Np", "2a", 0, 0, 0], ["Te", "4f", "1/3", "2/3", 0.5979]], "relaxed_in": "r²SCAN+rVV10", "starting_structure": "a calculated one from the Alexandria database"}, "values": {"sites": {"Cs": {"Vzz_1e21_V_per_m2": -9.73, "asymmetry": 0.05, "Vzz_axis": "along c", "isotope": "133Cs", "quadrupole_coupling_size_MHz": 0.807, "highest_NQR_line_MHz": 0.173}, "Np": {"Vzz_1e21_V_per_m2": null}, "Te": {"Vzz_1e21_V_per_m2": -0.96, "asymmetry": 0.06}}}, "ground_state": {"method": "r²SCAN+rVV10", "program": "dft", "energy_above_hull_meV_per_atom": 0, "magnetic_order": "ferromagnetic", "kind_of_order_is_decided_in_this_method": false}, "notes_on_the_results": {"notes": ["In 10²¹ V/m², Vzz comes out as +4.54 (asymmetry 0.48) at Np. That isn't given as a value, since the f shell may be partly filled, and this calculation can't be relied on for which of its orbitals are filled.", "The remaining notes are on the crystal's structure and ground state.", "The magnetic order is undecided, since the lowest states are too close to rank with confidence.", "A distortion to a lower symmetry shifts atoms by up to 0.02 Å, which is averaged out in the structure that is given."]}, "run_times": {"this_property": ["r²SCAN+rVV10 single point with electric field gradients (8 atoms, 128 k-points, spin-polarised): 59 s on 16 vCPUs (Intel Xeon)."]}}